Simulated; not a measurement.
{"formula": "SmPaGe2O8", "space_group": "I-4m2", "property": "band gap", "method": {"name": "HSE06, without phonons or spin–orbit coupling, but for the values that name the coupling", "program": "our DFT code", "known_error": "In our three tests on gaps that end in an empty f level, HSE06 without spin–orbit coupling lay 0 to 1.1 eV above the measured optical gap."}, "notes": ["Real 4f levels can lie within the gap, and absorb light below it.", "Coordinates of k are in the reciprocal axes of the conventional cell.", "The remaining notes are on the crystal's structure and ground state.", "Few compounds of Pa have been made, so a missing competing phase is likelier than usual.", "Sm is calculated as trivalent, with its 4f electrons held in the core, so their moment and levels are left out. Its PAW file is pslibrary's, regenerated with an added f projector that was set by agreement with VASP.", "Sm's empty 4f level may really lie below the conduction band, and narrow the gap.", "The ground state's values with spin–orbit coupling are our DFT code's without it, plus the changes that VASP finds in r²SCAN, since our DFT code can't add it with our PAW files that hold 4f electrons in the core."], "caution": "The crystal's structure or ground state is in some doubt; see the notes after the results.", "values": {"band_gap_eV": 4.87, "gap_type": "indirect", "valence_top_at": "zone-boundary point k = (1, 0, 0)", "conduction_bottom_at": "zone-boundary point k = (0.5, 0, 0.5)", "least_direct_gap_eV": 4.92, "least_direct_gap_at": "zone-boundary point k = (0.5, 0, 0.5)", "band_gap_with_spin_orbit_eV": 4.49, "least_direct_gap_with_spin_orbit_eV": 4.53}, "structure": {"cell": {"a": 7.101, "c": 6.431}, "sites": [["Sm", "2a", 0, 0, 0], ["Pa", "2c", 0, 0.5, 0.25], ["Ge", "2b", 0, 0, 0.5], ["Ge", "2d", 0, 0.5, 0.75], ["O", "8i", 0.1895, 0, 0.6756], ["O", "8i", 0.3218, 0, 0.0623]], "relaxed_in": "r²SCAN", "starting_structure": "a calculated one from the Alexandria database"}, "ground_state": {"method": "r²SCAN", "program": "our DFT code", "energy_above_hull_meV_per_atom": 30, "band_gap_eV": 3.48, "band_gap_with_spin_orbit_eV": 3.1, "magnetic_order_without_4f_moments": "none"}, "notes_on_the_results": {"notes": ["The gap with spin–orbit coupling is HSE06's, less the 0.38 eV that the coupling takes from the gap in VASP's r²SCAN on this structure. That is only an estimate, and may be too wide, since VASP's band edges weren't searched for. The least direct gap with it is estimated in the same way. The coupling can't be added in our DFT code, since our PAW files with 4f electrons in the core are only scalar-relativistic.", "The remaining notes are on the crystal's structure and ground state.", "The ground state's band edges weren't searched for again with spin–orbit coupling, so its gap with that may be too wide."]}, "run_times": {"this_property": ["Our DFT code, HSE06 single point with band energies (12 atoms, 32 k-points, bands at 2 k-points): 33 s on 16 vCPUs (Intel Xeon)."]}}